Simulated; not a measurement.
{"formula": "Ag2CdSiTeSe3", "space_group": "Cm", "property": "point defect", "of": {"defect": "N on Se's site", "site": ["Se", "2a", 0.8543, 0, 0.7006]}, "method": {"name": "HSE06 supercell at one k-point, with the atoms held where r²SCAN+rVV10 left them after a search in PBEsol, and corrected for its size", "program": "VASP 6.6.1, with our DFT code for the band gap and the permittivities, and pydefect 0.10.1 for the correction"}, "notes": ["Charges from +1 to −1 were calculated, in a supercell of 48 atoms whose images lie 11.1 Å apart. There, at one mean-value k-point, away from Γ, VASP relaxed eleven defect structures with PBEsol, and then, with r²SCAN+rVV10, the best at each charge that the defect held. A relaxation stops, often at its first step in the second functional, once it is predicted to gain under 4 meV more in the first or 8 meV in the second, and that gain is counted. One that runs out of steps may have up to 50 meV left. The size correction (after Kumagai and Oba) uses a static permittivity of 9.7 to 11.2 by axis. Of two sites it is on the one that is lowest at a charge of −1, by 0.08 eV in PBEsol. Its other charges were started only there, and on another site its levels may differ.", "VASP then ran HSE06 on three of the defect's structures and on the perfect cell, with the atoms held. Those are the states that were stable in r²SCAN or might become so, and the hybrid hasn't tested any other charge. The valence-band top is the perfect cell's highest level, moved by r²SCAN's step from its k-point to the true top, and the gap of 1.2 eV is HSE06's by our DFT code. These values leave out spin–orbit coupling, which hardly changes the ground state's gap.", "Only the nearest neighbours are listed, so longer bonds may be left out.", "The remaining notes are on the crystal's structure and ground state.", "r²SCAN+rVV10 puts Cu's and Ag's filled d levels too high, so such a compound's gap is typically 0.6 to 1.1 eV too narrow, and can close."], "caution": "Some of these results are doubtful; see the notes after them.", "structure": {"cell": {"a": 8.453, "b": 8.272, "c": 7.328, "beta": 124.04}, "sites": [["Ag", "4b", 0, 0.2284, 0], ["Cd", "2a", 0.4725, 0, 0.4823], ["Si", "2a", 0.965, 0, 0.4795], ["Te", "2a", 0.3234, 0, 0.7419], ["Se", "2a", 0.8543, 0, 0.7006], ["Se", "4b", 0.3675, 0.2787, 0.2518]], "relaxed_in": "r²SCAN+rVV10", "starting_structure": "a calculated one from the Open Quantum Materials Database"}, "values": {"host_band_gap_eV": 1.21, "stable_charges": [0, -1], "transition_levels": [{"charges": "0/-1", "above_valence_band_eV": null, "below_conduction_band_eV": null}]}, "ground_state": {"method": "r²SCAN+rVV10", "program": "our DFT code", "energy_above_hull_meV_per_atom": 62, "magnetic_order": "none"}, "notes_on_the_results": {"notes": ["A carrier is widely spread in the hybrid. In so small a cell its exchange with itself and the size correction then make its level too deep, so that isn't settled. In our tests such acceptors came out 0.15 to 0.35 eV deeper than measured.", "As the Fermi level rises through the gap, the defect's charge goes from 0 to −1. (0/−1) isn't settled, and came out 0.17 eV above the valence-band top and 1.04 eV below the conduction-band bottom. No positive state was found to be stable in the gap.", "Counting from the valence-band top, the study from r²SCAN+rVV10's energies, in the same gap, has (0/−1) shallow, about 0.097 eV from the valence-band top by a hydrogen-like model.", "At a charge of −1, it has 1 Si at 1.66 Å, 2 Ag at 2.22 Å and 1 Cd at 2.21 Å, where Se had 1 Si at 2.28 Å, 2 Ag at 2.62 Å and 1 Cd at 2.68 Å, and lies 0.3 Å off the site. At a charge of 0, with one unpaired electron and 45% of the atoms' spin on one N, one Ag and one Te, it has 1 Si at 1.68 Å, 2 Ag at 2.19 Å and 1 Cd at 2.25 Å, where Se had 1 Si at 2.28 Å, 2 Ag at 2.62 Å and 1 Cd at 2.68 Å, and lies 0.3 Å off the site, and 2 Ag atoms have moved 0.7 to 0.8 Å towards the defect's site.", "At a charge of 0 a carrier has a wide orbital, which in so small a cell gains up to 0.10 eV too much by exchange with itself, so it may be bound that much less."], "on_the_method": {"known_error": "Only two deep acceptors' levels were checked, which were 0.06 and 0.13 eV deeper than measured."}}, "run_times": {"this_property": ["Our DFT code, r²SCAN single point, 2 runs (8 atoms): 11 s (45 k-points) and 22 s (180 k-points) on 4 vCPUs (AMD EPYC).", "Our DFT code, r²SCAN single point with band energies (8 atoms, 120 k-points, bands at 195 k-points): 22 s on 16 vCPUs (AMD EPYC).", "Our DFT code, r²SCAN single point with band energies, 2 runs (8 atoms, 120 k-points, bands at 15 k-points): 28 to 32 s each on 4 vCPUs (Intel Xeon).", "Our DFT code, HSE06 single point with band energies (8 atoms, 75 k-points, bands at 1 k-point): 80 s on 16 vCPUs (AMD EPYC).", "Our DFT code, r²SCAN single point with band energies (8 atoms, 100 k-points, bands at 4 k-points): 17 s on 4 vCPUs (AMD EPYC).", "Our DFT code, r²SCAN DFPT Γ-point phonons, permittivity and Born charges with their ground state (8 atoms, 180 k-points, further k-points of its own for the field's response): 2.6 min on 16 vCPUs (AMD EPYC).", "pydefect, finite-size charge corrections, 12 runs: 2 to 3 s each on 4 vCPUs, summing to 27 s.", "Its runs, timed or not, include those on the perfect crystal, and the semilocal search for the defect's structures."]}}